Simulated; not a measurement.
{"title": "Selective deposition: binding and first reactions of HfCl₄ [hafnium tetrachloride] on bare TiN(100)", "notation": "A star marks what is bound to the surface.", "series": [{"series": "Selective deposition: HfCl₄ [hafnium tetrachloride] on each surface", "what_changes": "the surface"}, {"series": "Selective deposition: each precursor on bare TiN(100)", "what_changes": "the precursor"}], "method": {"slab": "The slab was cut from the bulk crystal, with 4 atomic layers. The lowest 2 are held at the bulk's places. For this record DFT relaxed all but the 52 held atoms of the slab's 104 (Ti₅₂N₅₂), in a periodic cell of 10.77 by 10.77 Å at 90° (1.16 nm²) that is 25 Å high.", "dft": "Plane-wave PAW DFT, with a cutoff of 510 eV (around which the plane waves fade out), a 3×3 mesh of k-points centred on Γ, Gaussian smearing of 0.2 eV and a dipole correction. Each gas is one molecule in a box, at the same cutoff. Structures were converged on r²SCAN+rVV10's own forces, to 0.03 eV/Å unless a doubt says otherwise, by our optimiser, in which a learned potential only chooses the next point. Each energy is then a single point with a search for lower electronic states, magnetic ones included. The values in optB88-vdW, rev-vdW-DF2 and RPBE are such single points on r²SCAN+rVV10's structures, and not those methods' own minima or saddles. RPBE has no dispersion term, so can put a state that dispersion binds, as it does a large adsorbed molecule, far too high.", "search_for_poses": "Poses of the whole molecule were proposed by the learned potential PET-MAD-S 1.6.0 and another learned potential, from 208 starts and by brief heating. DFT relaxed 2 of the lowest. The bound state is the lowest that stayed whole, of those and of the reactions' own starts, and a lower one may exist.", "search_for_reactions": "The sorts of reaction were chosen by rule, from the molecule's groups and the face's sites. Each was searched with the potential PET-MAD (PET-MAD-S 1.6, learned from r²SCAN without spin), with D3(BJ) added, from many docked starts at a few sites of each kind and from the lowest poses, by climbing from half-made bonds and by driving them. DFT followed the likeliest paths of the likeliest sorts, going by their tops and by how firmly their products are held. A product is its own path's, and a lower one may lie at another site. A saddle has a negative curvature in DFT, and was followed down on both sides. No barrier was searched for between the gas, the bound state and a path's own start. A lower path, or another reaction altogether, may exist.", "warnings": "The optimiser's points go through the program's interface for dynamics, which can warn of a trajectory's energy whenever the search jumps to an unrelated structure. A real change of electronic state at a given structure shows against its single point, and is then listed as a doubt.", "states": "All of these are r²SCAN+rVV10's, unless a key names another method. An atom's number is its place in the cell, and a bonded neighbour is any atom within about 1.3 times the sum of the covalent radii, which at a saddle can be a mere contact. Energies count from the surface before the step, with any arriving gas far away. An imaginary wavenumber is from DFT's curvature along a direction that the optimiser's model gave, so its size is a lower limit. Where a molecule has no bound empty level, its LUMO is a state of its box. A d band's centre is taken from 10 eV below the Fermi level to 5 eV above. The dipole is the whole cell's, and is positive where its positive end is on top. Lists of vibrations hold the other atoms still, and so can give a smaller imaginary one. Positions are those of the molecule and the atoms that hold it, with the vacuum along +z."}, "known_errors": ["This method's transition states missed our check against measurements: r²SCAN+rVV10 put 18 of 19, mostly of small molecules on silicon and metals, lower against the gas than experiments do, and was off by 0.38 eV on average (76% of their mean size, or 3.7 decades in a rate at 250 °C), and rev-vdW-DF2 by 0.30 eV (59%). A second check judged r²SCAN+rVV10's mean errors by pass marks that we fixed beforehand. Its measurements are mostly of small molecules, and its desorptions mostly of weakly bound ones, near 200 K. The 55 free-energy barriers to desorption from metals were 22% off, mostly too high, which passes, but is no better than guessing one value for all (rev-vdW-DF2 was 30% off, mostly too low, and misses). Without Au and Ag r²SCAN+rVV10's error is 32%, which would miss. The 31 on bare oxides and graphite were 18% off, which passes (rev-vdW-DF2 was 29% off, and misses). The 20 prefactors of desorption were 1.5 decades off, mostly too high, which only just passes, but is no better than guessing one value for all. The 16 free-energy barriers to a first reaction on metals were 26% off, mostly too low, which misses (rev-vdW-DF2 was 26% off, mostly too low, and misses). The 14 free-energy barriers to a layer's decomposition on metals were 51% off, mostly too high, which misses, and is no better than guessing one value for all (rev-vdW-DF2 was 50% off, and misses). The worst was four times too high, in a perfect layer that left its fragments no free site, and 3 more layers gave no value. The 10 chances that a precursor reacts at a collision were 4.2 decades off, too high in 8, which misses, and is no better than guessing one value for all (rev-vdW-DF2 was 4.0 decades off, too high in 8, and misses). About half of those references are our estimates from the dose that saturates a face, whereas the calculation is for its best site. The 12 chances that H₂ or CH₄ reacts at a collision with a metal were 1.6 decades off, too high in 12, which passes (rev-vdW-DF2 was 1.0 decades off, too high in 10, and passes). The 43 full layers' densities were 27% off, which misses. On metals the outcome was right for 42 of 43 molecules that react on heating, and 18 of 27 that leave whole, which misses. Another 5 of its slowest cases hadn't ended. No rate was checked for a precursor of Mo, Ru or Hf, on a native oxide, or for any precursor on a layer.", "In r²SCAN+rVV10, 39 bound states moved by 0.02 eV on average (1% of the binding), and by 0.2 eV at most. The tops of 34 fastest reactions moved by 0.11 eV (11% of the barrier): four were lower by 0.1 to 0.5 eV, and three were higher, the worst by 0.8 and 1.2 eV. Once a slower reaction's top fell by 0.5 eV, which made it the fastest. Both searches share their potentials and their rules for sites, so they can miss the same path.", "Outside the rates, energies are electronic ones, extrapolated to no smearing, with no zero-point, thermal or entropy terms and no spin–orbit coupling. They hold for this slab and coverage, and the slab's size wasn't varied for this case.", "The face is one ideal slab, without steps, defects or impurities other than any that its description names, and it carries one such molecule in each cell.", "These are calculated steps on ideal slabs, and no forecast of whether or where a film grows, even where the methods agree. A rule that we built on such steps called 22 of 50 published cases of selective deposition rightly (44%), where always saying “no selectivity” gets 25."], "binding": {"value": {"quantity": "adsorption energy, which is negative where it binds. With its sign turned it's the barrier to desorption, if none lies in the way of adsorption", "eV": {"r²SCAN+rVV10": -3.68, "optB88-vdW": -3.35, "rev-vdW-DF2": -3.2, "RPBE": -1.36}, "agreement": "The slab's 3 methods with dispersion agree on the sign, and span 0.48 eV, or 13% of r²SCAN+rVV10's value. RPBE, without dispersion, has the same sign as r²SCAN+rVV10."}, "relaxed_poses_above_the_lowest_in_r²SCAN+rVV10_eV": "0.00, 0.00. These are the relaxations' own energies, before any search for a lower magnetic state.", "held_by": "1 bond between its Hf and the face's N and 4 bonds between its Cl and the face's Ti", "shortest_distances_Å": {"its Hf to the face's N": 2.02, "its Cl to the face's Ti": 2.61}, "its_most_stretched_bond": "Hf–Cl, by 7%", "states": {"the surface alone": {"bonded_neighbours_Å": {"Ti89": "N76 2.00, N102 2.12, N98 2.12, N101 2.12, N97 2.12", "N102": "Ti80 2.12, Ti89 2.12, Ti81 2.12, Ti79 2.12, Ti54 2.16"}, "bader_charges_e": {"Ti89": 1.84, "N102": -1.78}, "work_function_eV": 2.79, "d_band_centres_from_the_fermi_level_eV": {"Ti89": 0.6}, "dipole_e_Å": -0.14}, "the free molecule": {"bonded_neighbours_Å": {"Hf105": "Cl109 2.30, Cl106 2.30, Cl108 2.30, Cl107 2.30"}, "bader_charges_e": {"Hf105": 2.39}, "homo_lumo_gap_eV": {"r²SCAN+rVV10": 5.88}}, "the bound molecule": {"bonded_neighbours_Å": {"Ti89": "N97 2.04, N76 2.09, N98 2.13, N101 2.14, N102 2.23, Cl108 2.61", "N102": "Hf105 2.02, Ti54 2.10, Ti80 2.23, Ti89 2.23, Ti81 2.23, Ti79 2.23", "Hf105": "N102 2.02, Cl106 2.45, Cl107 2.45, Cl108 2.45, Cl109 2.45"}, "bader_charges_e": {"Ti89": 1.82, "N102": -1.9, "Hf105": 2.21, "sum over the atoms from the gas": -0.6}, "work_function_eV": 3.67, "dipole_e_Å": -0.74}}, "vibrations": {"method": "r²SCAN+rVV10, harmonic, with imaginary wavenumbers written as negative", "moving_atoms": "Cl4HfN", "zero_point_energy_less_the_reactants_eV": 0.04, "wavenumbers_per_cm": [613, 488, 487, 312, 301, 301, 280, 185, 162, 162, 158, 149, 124, 123, 122, 77, 67, 67]}, "positions_Å": "Ti54 8.70 10.36 10.45; N76 6.64 9.95 10.26; Ti79 9.12 8.18 12.35; Ti80 10.87 10.78 12.35; Ti81 8.27 12.53 12.35; Ti89 6.52 9.93 12.35; N97 4.52 9.52 12.35; N98 6.19 12.03 12.35; N101 7.03 7.85 12.35; N102 8.70 10.36 12.55; Hf105 8.70 10.36 14.56; Cl106 8.23 12.73 14.95; Cl107 11.07 10.82 14.95; Cl108 6.32 9.88 14.95; Cl109 9.17 7.98 14.95"}, "reactions": [{"sort": "scission of its Hf–Cl bond", "equation": "HfCl₄ → HfCl₃* + Cl*", "reacting_bonds": {"where_the_path's_search_began": "with the molecule's Hf brought to an N atom bonded to five Ti, and its Cl to a Ti atom bonded to five N", "bonds_to_break": ["Hf105–Cl107"], "pairs_that_the_search_drew_together": ["Hf105–N92", "Cl107–Ti83"]}, "outcome": "One saddle was found on the path.", "values": [{"quantity": "barrier, from the bound molecule to the highest saddle", "eV": {"r²SCAN+rVV10": 1.63, "optB88-vdW": 1.51, "rev-vdW-DF2": 1.53, "RPBE": 1.43}, "agreement": "The slab's 3 methods with dispersion span 0.12 eV, or 7% of r²SCAN+rVV10's value."}, {"quantity": "energy of the highest saddle, from the reactants apart", "eV": {"r²SCAN+rVV10": -2.05, "optB88-vdW": -1.84, "rev-vdW-DF2": -1.67, "RPBE": 0.07}, "agreement": "The slab's 3 methods with dispersion agree on the sign, and span 0.38 eV, or 19% of r²SCAN+rVV10's value. RPBE, without dispersion, has the opposite sign to r²SCAN+rVV10."}, {"quantity": "reaction energy with all the products on the surface, from the reactants apart", "eV": {"r²SCAN+rVV10": -2.14, "optB88-vdW": -1.93, "rev-vdW-DF2": -1.76, "RPBE": -0.09}, "agreement": "The slab's 3 methods with dispersion agree on the sign, and span 0.38 eV, or 18% of r²SCAN+rVV10's value. RPBE, without dispersion, has the same sign as r²SCAN+rVV10."}], "states": [{"state": "the path's start", "is": "a minimum", "energy_eV": -3.68, "lengths_Å": {"Hf105–Cl107": 2.45, "Hf105–N92": 2.02, "Cl107–Ti83": 2.6}, "bonded_neighbours_Å": {"Ti83": "N95 2.04, N70 2.09, N104 2.13, N96 2.14, N92 2.22, Cl107 2.60", "N92": "Hf105 2.02, Ti58 2.10, Ti83 2.22, Ti84 2.22, Ti80 2.23, Ti79 2.23", "Hf105": "N92 2.02, Cl106 2.45, Cl108 2.45, Cl107 2.45, Cl109 2.45", "Cl107": "Hf105 2.45, Ti83 2.60"}, "bader_charges_e": {"Ti83": 1.82, "N92": -1.9, "Hf105": 2.21, "Cl107": -0.7, "sum over the atoms from the gas": -0.6}, "work_function_eV": 3.67, "dipole_e_Å": -0.74, "other_bonds_since_the_reactants": "Ti79–Cl109, Ti80–Cl106 and Ti84–Cl108 formed"}, {"state": "the saddle", "is": "a saddle", "energy_eV": -2.05, "lengths_Å": {"Hf105–Cl107": 3.93, "Hf105–N92": 2.01, "Cl107–Ti83": 3.17}, "imaginary_wavenumber_per_cm": 75, "bonded_neighbours_Å": {"Ti83": "N95 2.02, N70 2.04, N96 2.12, N104 2.15, N92 2.25", "N92": "Hf105 2.01, Ti58 2.09, Ti80 2.22, Ti84 2.22, Ti79 2.23, Ti83 2.25", "Hf105": "N92 2.01, Cl106 2.39, Cl108 2.40, Cl109 2.40", "Cl107": "Ti87 2.49"}, "bader_charges_e": {"Ti83": 1.75, "N92": -1.92, "Hf105": 2.1, "Cl107": -0.73, "sum over the atoms from the gas": -0.68}, "work_function_eV": 3.79, "dipole_e_Å": -0.81, "other_bonds_since_the_reactants": "Ti79–Cl109, Ti80–Cl106, Ti84–Cl108 and Ti87–Cl107 formed"}, {"state": "the path's end", "is": "a minimum", "energy_eV": -2.14, "lengths_Å": {"Hf105–Cl107": 4.87, "Hf105–N92": 2.01, "Cl107–Ti83": 3.85}, "bonded_neighbours_Å": {"Ti83": "N70 2.00, N95 2.01, N96 2.12, N104 2.13, N92 2.24", "N92": "Hf105 2.01, Ti58 2.10, Ti84 2.22, Ti79 2.23, Ti80 2.23, Ti83 2.24", "Hf105": "N92 2.01, Cl106 2.37, Cl108 2.38, Cl109 2.39", "Cl107": "Ti87 2.35"}, "bader_charges_e": {"Ti83": 1.77, "N92": -1.92, "Hf105": 2.1, "Cl107": -0.7, "sum over the atoms from the gas": -0.65}, "work_function_eV": 3.83, "dipole_e_Å": -0.83, "other_bonds_since_the_reactants": "Ti79–Cl109, Ti80–Cl106, Ti84–Cl108 and Ti87–Cl107 formed"}], "vibrations_at_its_top": {"method": "r²SCAN+rVV10, harmonic, with imaginary wavenumbers written as negative", "moving_atoms": "Cl4HfN", "zero_point_energy_less_the_reactants_eV": 0.02, "wavenumbers_per_cm": [597, 482, 477, 334, 322, 317, 215, 170, 141, 134, 123, 118, 109, 87, 68, 57, 39, -60]}, "positions_Å": {"the saddle": "Ti58 0.42 8.70 10.43; N70 0.83 6.64 10.26; Ti79 -1.75 8.24 12.33; Ti80 -0.01 10.87 12.34; Ti83 0.88 6.51 12.29; Ti84 2.60 9.12 12.33; Ti87 3.32 4.98 12.40; N92 0.43 8.70 12.52; N95 1.21 4.52 12.27; N96 2.92 7.06 12.27; N104 -1.24 6.18 12.35; Hf105 0.49 8.74 14.53; Cl106 -0.07 11.03 14.94; Cl107 2.57 5.41 14.74; Cl108 2.83 8.99 14.99; Cl109 -1.65 7.81 15.09", "the path's end": "Ti58 0.42 8.72 10.42; N70 0.83 6.64 10.25; Ti79 -1.75 8.25 12.32; Ti80 -0.01 10.88 12.33; Ti83 0.85 6.52 12.25; Ti84 2.59 9.11 12.32; Ti87 3.34 4.97 12.46; N92 0.41 8.71 12.52; N95 1.23 4.55 12.34; N96 2.91 7.03 12.32; N104 -1.24 6.19 12.35; Hf105 0.39 8.90 14.52; Cl106 -0.09 11.18 14.95; Cl107 3.27 4.97 14.81; Cl108 2.72 8.82 15.04; Cl109 -1.69 7.87 15.09"}}], "rates": {"about": "Rates are by transition-state theory, from each named method's energies on r²SCAN+rVV10's structures, with a value for each temperature. The spread is the range of the methods' logarithms. rev-vdW-DF2 and optB88-vdW are close kin, so their agreement shows little. Gases are ideal, with their translation, rigid rotation, symmetry number and spin. Calculated vibrations are r²SCAN+rVV10's harmonic ones, of the whole molecule and of the surface's light atoms that it engages. A small imaginary one counts as real, and any under 50 cm⁻¹ is raised to that. Every site is taken to cover 0.2 nm², to match the calculated one, to ignore its neighbours and to trap each molecule that strikes it while it's empty. Desorption follows from that by detailed balance. “At once” marks a constant over kT/h, about 10¹³ s⁻¹, where this theory fails and no spread is given. A reaction's rate is how fast an unreacted site is converted for good, if that were its only reaction. A product can fall back until its by-product leaves, or until a further step uses it up, which is assumed to take a second. Only the time that a site spends unreacted is counted, so a rate can exceed that step's. The rate includes the wait for a molecule, so it can't exceed the collisions, and methods that all reach that limit may still differ on the barrier. Tunnelling, other conformers and a weakly bound molecule's free gliding are left out, so the spread isn't the whole error. These are single steps on an ideal face, and not rates of growth.", "celsius": [150, 250, 350, 450], "gas_pressure_Pa": 10, "log10_collisions_with_a_site_per_second": [4.2, 4.1, 4.1, 4.0], "the_whole_molecule": {"vibrations": "calculated", "entropy_of_adsorption_J_per_mol_K_at_250_C_and_1_bar": -200, "desorption": {"log10_prefactor_per_second_at_250_C": 18.3, "arrhenius_activation_energy_eV_at_250_C": {"r²SCAN+rVV10": 3.56, "rev-vdW-DF2": 3.08, "optB88-vdW": 3.23}, "log10_rate_constant_per_second": {"r²SCAN+rVV10": [-24.1, -16.0, -10.5, -6.6], "rev-vdW-DF2": [-18.4, -11.3, -6.6, -3.2], "optB88-vdW": [-20.2, -12.8, -7.8, -4.3], "spread": [5.7, 4.7, 3.9, 3.4]}}, "log10_share_of_sites_taken_if_it_did_not_react": {"r²SCAN+rVV10": [0.0, 0.0, 0.0, 0.0], "rev-vdW-DF2": [0.0, 0.0, 0.0, 0.0], "optB88-vdW": [0.0, 0.0, 0.0, 0.0], "spread": [0.0, 0.0, 0.0, 0.0]}}, "reactions": [{"equation": "HfCl₄ → HfCl₃* + Cl*", "note": "By r²SCAN+rVV10 at 150 °C its product mostly falls back, so its rate rests on the assumed further step, and would be higher if that is quicker.", "vibrations": "calculated", "over_its_transition_state_from_the_bound_molecule": {"log10_prefactor_per_second_at_250_C": 13.5, "arrhenius_activation_energy_eV_at_250_C": {"r²SCAN+rVV10": 1.63, "rev-vdW-DF2": 1.53, "optB88-vdW": 1.51}, "log10_rate_constant_per_second": {"r²SCAN+rVV10": [-6.0, -2.2, 0.3, 2.1], "rev-vdW-DF2": [-4.7, -1.2, 1.1, 2.8], "optB88-vdW": [-4.5, -1.1, 1.3, 3.0], "spread": [1.5, 1.1, 1.0, 0.9]}}, "log10_reverse_rate_constant_per_second": {"r²SCAN+rVV10": [11.0, 11.2, 11.3, 11.4], "rev-vdW-DF2": [11.0, 11.2, 11.3, 11.4], "optB88-vdW": [11.0, 11.2, 11.3, 11.4], "spread": [0.0, 0.0, 0.0, 0.0]}, "log10_rate_of_first_reaching_its_product_per_site_per_second": {"r²SCAN+rVV10": [-6.0, -2.2, 0.3, 2.1], "rev-vdW-DF2": [-4.7, -1.2, 1.1, 2.8], "optB88-vdW": [-4.5, -1.1, 1.3, 2.9], "spread": [1.5, 1.1, 1.0, 0.8]}, "log10_rate_per_site_per_second": {"r²SCAN+rVV10": [-16.9, -13.4, -11.0, -9.3], "rev-vdW-DF2": [-15.7, -12.4, -10.2, -8.6], "optB88-vdW": [-15.5, -12.2, -10.0, -8.5], "spread": [1.4, 1.2, 1.0, 0.8]}}]}, "run_times": ["placing of the adsorbate's starts, by geometry alone: 2 s on 4 vCPUs (AMD EPYC).", "relaxations with a learned potential, and not DFT, 2 runs (109 atoms): 2 to 31 s each on one shared H100.", "anneals by molecular dynamics, and relaxations with a learned potential, and not DFT, 2 runs (109 atoms): 45 to 70 s each on one shared H100.", "search for poses with the learned potential PET-MAD-S 1.6.0 and D3 (109 atoms): 1,224 s on 16 vCPUs (AMD EPYC).", "r²SCAN+rVV10 relaxation, with the learned potential PET-MAD choosing the steps, 3 runs (104 to 109 atoms): 114 to 258 s each on 16 vCPUs (AMD EPYC).", "r²SCAN+rVV10 single point, with a search for lower electronic states, 5 runs (104 to 109 atoms): 533 to 1,125 s each on 16 vCPUs (AMD EPYC).", "r²SCAN+rVV10 relaxation of a molecule in the DFT code, with the learned potential PET-MAD choosing the steps (5 atoms): 25 s on 8 vCPUs (AMD EPYC).", "r²SCAN+rVV10 single point of a molecule in the DFT code, with a search for lower electronic states (5 atoms): 30 s on 8 vCPUs (AMD EPYC).", "search for the step's paths with the learned potential PET-MAD and D3(BJ) (109 atoms): 2,080 s on 16 vCPUs (Intel Xeon).", "r²SCAN+rVV10 search for saddles and their ends in the DFT code, with the learned potential PET-MAD choosing the steps (109 atoms): 3,277 s on 16 vCPUs (AMD EPYC).", "rev-vdW-DF2 single point of a molecule in the DFT code, with a search for lower electronic states (5 atoms): 24 s on 8 vCPUs (AMD EPYC).", "optB88-vdW single point of a molecule in the DFT code, with a search for lower electronic states (5 atoms): 24 s on 8 vCPUs (AMD EPYC).", "RPBE single point of a molecule in the DFT code, with a search for lower electronic states (5 atoms): 12 s on 8 vCPUs (AMD EPYC).", "rev-vdW-DF2 single point, with a search for lower electronic states, 2 runs (104 to 109 atoms): 427 to 510 s each on 16 vCPUs (AMD EPYC).", "optB88-vdW single point, with a search for lower electronic states, 2 runs (104 to 109 atoms): 279 to 303 s each on 16 vCPUs (AMD EPYC).", "RPBE single point, with a search for lower electronic states, 2 runs (104 to 109 atoms): 315 to 505 s each on 16 vCPUs (AMD EPYC).", "rev-vdW-DF2 single points on 3 structures in the DFT code, with a search for lower electronic states (109 atoms): 1,970 s on 16 vCPUs (Intel Xeon).", "optB88-vdW single points on 3 structures in the DFT code, with a search for lower electronic states (109 atoms): 1,021 s on 16 vCPUs (AMD EPYC).", "RPBE single points on 3 structures in the DFT code, with a search for lower electronic states (109 atoms): 981 s on 16 vCPUs (AMD EPYC).", "r²SCAN+rVV10 force constants by finite differences in the DFT code, 5 runs (104 to 109 atoms): 295 to 1,673 s each on 16 vCPUs (AMD EPYC).", "r²SCAN+rVV10 force constants by finite differences in the DFT code (5 atoms): 136 s on 8 vCPUs (Intel Xeon)."]}